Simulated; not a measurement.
{"formula": "Mg2VBr6", "space_group": "P-31m", "property": "band gap", "method": {"name": "HSE06, without phonons or spin–orbit coupling", "program": "dft", "known_error": "In our tests on 44 magnetic insulators of 3d metals, HSE06 missed the measured gap, mostly an edge of absorption, by 0.7 eV on average, and was usually too wide."}, "notes": ["Whether the gap is direct is judged in the zone of the magnetic cell, which is twice as large as the crystal's primitive cell and folds its bands.", "Excitations within a partly filled d shell can absorb light far below this gap.", "The remaining notes are on the crystal's structure and ground state.", "r²SCAN+U+rVV10 can choose the wrong magnetic order, or give one to a crystal that really has none."], "structure": {"cell": {"a": 6.608, "c": 6.237}, "sites": [["Mg", "2c", "1/3", "2/3", 0], ["V", "1a", 0, 0, 0], ["Br", "6k", 0.3315, 0, 0.2398]], "relaxed_in": "r²SCAN+U+rVV10 (U = 1 eV on V)", "starting_structure": "a guess, made by putting other elements into another crystal's structure, and relaxing or resizing it with learned potentials"}, "values": {"band_gap_eV": 4.4, "gap_type": "indirect", "least_direct_gap_eV": 4.43, "sizes_of_the_largest_moments_within_atomic_spheres_μB": {"V": 2.59}}, "ground_state": {"method": "r²SCAN+U+rVV10", "program": "dft", "energy_above_hull_meV_per_atom": 0, "band_gap_eV": 3.35, "magnetic_order": "antiferromagnetic"}, "run_times": {"this_property": ["HSE06 single point with band energies (18 atoms, 12 k-points, bands at 4 k-points, spin-polarised): 49 s on 16 vCPUs (Intel Xeon)."]}}